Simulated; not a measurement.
{"material": "amorphous TiO₂", "defect": "electrons trapped by the film itself, singly and as a closed-shell pair", "method": "These results are calculated by density functional theory, in the hybrid HSE06 unless a key names another functional. The film is modelled by 6 periodic cells, with no surface, which were chosen from 8 for a low energy and a wide gap. First the learned potential PET-MAD-S 1.6 quenched them from the melt at about 50 K/ps, with springs to keep hot anions from pairing. r²SCAN then aged each by keeping whichever of over 100 local disturbances lowered it, and r²SCAN+rVV10 relaxed it to zero stress. Plain r²SCAN then relaxed its atoms once more. Each site is one cell, with the deepest trap that was found in it at each charge. A pair can lie elsewhere than a single carrier, or switch several bonds, so U needn't be one trap's. Our plane-wave PAW DFT code relaxed each charge at fixed volume and spin, first in r²SCAN (500 eV) from distorted starts and from the neighbouring charges' structures, and then in HSE06 (450 eV) from the best of those, at Γ. Spin–orbit coupling and zero-point motion are left out. Charged cells have Kumagai and Oba's correction, and vertical levels that of Gake et al., both in our own code, with the film's dielectric constants from perturbation theory in r²SCAN, at Γ in one to three of its cells.", "known_error": "In our tests, mostly on vacancies, H and main-group guests in oxides and nitrides, a site's thermodynamic level in HSE06 moved by 0.05 eV in VASP at the same structures (root mean square), by 0.2 in a cell four times as large, and by 0.2 with 60% more starts, which moved a mean of six sites by 0.1. Most hardly moved, and a few by 1 eV or more. Those starts moved HSE06's vertical levels by 0.4 eV, and formation energies in both HSE06 and r²SCAN by 0.2, apart from two sites in Si₃N₄. Where we compared them, HSE06's gaps of such cells lay from about 1.5 eV under measured ones (SiO₂ and AlN) to about 1 over (Nb₂O₅), so whether a level near an edge is in a real film's gap isn't settled.", "check_against_measurements": "In HSE06, eleven vertical levels in amorphous oxides were 0.9 eV from measured absorption, photoemission and detrapping energies (root mean square), which misses our bar of 0.6, though an absorption also has the attraction that these leave out. The error in a change was 1.2 eV, against 2.1 for predicting none. HSE06's thermodynamic levels in two silicate glasses failed against redox potentials in melts: under 80% of pairs were in order, and changes were worse than predicting none. A melt compensates each charge and these cells don't, and the errors follow the defect's charge, by about 1 eV for each unit.", "definitions": "A level is the Fermi level at which two relaxed charges are equal in energy, whatever barrier lies between them. A vertical level keeps the atoms of its first charge, and has no attraction between electron and hole. Each method's edges are its own highest filled and lowest empty levels of the same cell with nothing added. They can be tail states, and they and the film's own traps can lie on the miscoordinated atoms that a fast quench leaves. U is the level at which a charge gains an electron less that at which it loses one. A carrier counts as spread if under about half of it lies in a sphere of 15 atoms' volume. So small a cell can't hold a shallow, hydrogen-like state. A state with no unpaired electron is spin-restricted. Each method has its own state of each charge, which is the lowest that it found, except that one with a spread carrier has to be 0.7 eV lower to count. Charges that weren't tried can be lower, as the film itself can trap further carriers. A bond is any contact within 0.45 Å of the covalent radii's sum that no third atom bridges at over 80°. An atom's spin or share is that in its Voronoi cell.", "charges_tried": ["0", "−1", "−2"], "site": "2 of 6", "the_host_cells_atoms_by_number_of_bonds_in_r2scan": {"O": {"2": 16, "3": 46, "4": 10}, "Ti": {"5": 8, "6": 26, "7": 2}}, "structure_before_relaxing_made_from_the_r2scan_host": {"lattice_angstrom": [[10.793, -0.065, -0.27], [-0.067, 10.968, -0.284], [-0.276, -0.288, 10.715]], "positions_angstrom": {"O1": [7.68, 6.9, 1.8], "O2": [7.91, 8.21, 5.47], "O3": [10.62, 1.47, -0.19], "O4": [2.48, 8.18, 9.56], "O5": [7.06, 0.1, 5.81], "O6": [9.34, 9.24, 10.44], "O7": [0.48, 2.34, 2.52], "O8": [8.64, 2.74, 4.87], "O9": [9.69, 10.28, 5.7], "O10": [10.11, 0.92, 4.14], "O11": [2.57, 9.88, 7.36], "O12": [8.84, 8.46, 7.78], "O13": [8.07, 4.98, 10.7], "O14": [4.33, 8.24, 6.93], "O15": [4.32, 9.82, 9.29], "O16": [4.97, 2.05, 4.67], "O17": [9.86, 8.01, 3.84], "O18": [8.25, 10.81, 8.24], "O19": [2.88, 0.3, 4.16], "O20": [3.62, 3.24, 7.32], "O21": [2.43, 6.11, 8.13], "O22": [8.29, 9.58, 2.93], "O23": [10.29, 6.23, 5.7], "O24": [3.7, 8.66, 4.06], "O25": [3.19, 6.56, 1.28], "O26": [7.42, 1.4, 3.32], "O27": [0.3, 3.58, 5.52], "O28": [8.16, 3.48, 1.76], "O29": [2.38, 2.29, 10.95], "O30": [8.43, 4.74, 6.47], "O31": [6.6, 2.62, 6.76], "O32": [1.12, 6.57, 0.01], "O33": [5.7, 4.17, 8.3], "O34": [7.05, 7.51, 9.61], "O35": [1.03, 5.68, 3.93], "O36": [1.36, 1.11, 6.26], "O37": [6.39, 9.19, 7.71], "O38": [5.96, 7.65, 3.84], "O39": [5.81, 10.2, 2.46], "O40": [5.01, 2.38, 9.98], "O41": [9.69, 2.17, 7.36], "O42": [9.18, 0.67, 1.75], "O43": [7.97, 2.4, 9.58], "O44": [7.0, 10.34, -0.1], "O45": [4.77, 6.48, 9.31], "O46": [5.75, 0.61, 8.55], "O47": [2.72, 3.16, 4.46], "O48": [0.59, 8.34, 7.14], "O49": [8.39, 5.83, 3.86], "O50": [1.73, 4.38, 1.92], "O51": [5.93, 4.85, 0.42], "O52": [4.22, 0.58, 0.74], "O53": [0.42, 10.17, 2.49], "O54": [2.4, 7.18, 5.72], "O55": [1.58, -0.3, 0.36], "O56": [0.13, 0.1, 8.54], "O57": [4.55, 3.57, 2.22], "O58": [5.46, 7.79, 1.02], "O59": [10.3, 5.99, 1.4], "O60": [1.02, 9.45, 4.84], "O61": [9.71, 6.04, 8.53], "O62": [3.93, 5.65, 4.1], "O63": [3.25, 9.34, 1.69], "O64": [4.84, 5.87, 6.65], "O65": [3.21, 4.57, 9.9], "O66": [4.19, 0.79, 6.79], "O67": [9.92, 4.03, 3.16], "O68": [1.45, 7.81, 3.03], "O69": [10.62, 3.69, 10.07], "O70": [6.11, 4.32, 4.86], "O71": [7.11, 6.44, 7.26], "O72": [6.73, 1.64, 0.95], "Ti73": [6.8, 1.71, 5.08], "Ti74": [9.37, 1.26, 8.88], "Ti75": [3.12, 1.49, 5.43], "Ti76": [2.88, 6.72, -0.52], "Ti77": [1.0, 2.9, 0.78], "Ti78": [0.69, 7.38, 4.84], "Ti79": [9.46, 4.66, 4.98], "Ti80": [4.55, 10.14, 7.52], "Ti81": [5.34, 11.38, 10.14], "Ti82": [0.75, 10.3, 6.89], "Ti83": [3.88, 4.9, 8.06], "Ti84": [4.17, 7.09, 5.09], "Ti85": [10.0, 9.93, 3.7], "Ti86": [7.85, 7.73, 3.62], "Ti87": [5.73, 7.37, 8.01], "Ti88": [4.15, 3.65, 0.41], "Ti89": [9.19, 2.19, 3.0], "Ti90": [4.51, 3.84, 3.96], "Ti91": [1.5, 6.31, 1.97], "Ti92": [8.02, 9.75, 6.44], "Ti93": [6.54, 4.63, 6.6], "Ti94": [3.15, 10.07, -0.01], "Ti95": [9.02, 6.75, 7.08], "Ti96": [10.62, 10.78, 0.53], "Ti97": [1.13, 3.84, 3.64], "Ti98": [7.22, 3.37, 0.14], "Ti99": [9.9, 5.3, 10.18], "Ti100": [4.94, 8.68, 2.54], "Ti101": [7.38, 0.04, 2.01], "Ti102": [5.18, 2.3, 7.91], "Ti103": [2.29, 7.95, 7.55], "Ti104": [6.54, 6.63, 0.21], "Ti105": [10.45, 1.89, 5.76], "Ti106": [2.18, 9.62, 3.31], "Ti107": [7.88, 9.18, 9.34], "Ti108": [8.73, 5.3, 2.02]}}, "gap_in_hse06_ev": 4.27, "gap_in_r2scan_ev": 3.01, "levels": [{"charges": "0/−1", "above_valence_edge_in_hse06_ev": 3.61, "below_conduction_edge_in_hse06_ev": 0.67, "above_valence_edge_in_r2scan_ev": 2.87}, {"charges": "−1/−2", "above_valence_edge_in_hse06_ev": 4.02, "below_conduction_edge_in_hse06_ev": 0.25, "above_valence_edge_in_r2scan_ev": 3.17}, {"charges": "0/−2", "above_valence_edge_in_hse06_ev": 3.82, "below_conduction_edge_in_hse06_ev": 0.46, "above_valence_edge_in_r2scan_ev": 3.02}], "vertical_levels": [{"from_charge": "−1", "to_charge": "0", "above_valence_edge_in_hse06_ev": 2.77, "below_conduction_edge_in_hse06_ev": 1.5}, {"from_charge": "−2", "to_charge": "−1", "above_valence_edge_in_hse06_ev": 3.16, "below_conduction_edge_in_hse06_ev": 1.12}], "u_by_charge_in_hse06_ev": {"−1": 0.42}, "states_in_hse06": [{"charge": "0", "unpaired_electrons": 0, "lowest_of_the_charges_tried_at_fermi_levels": "below 3.61 eV", "unpaired_electrons_tried_in_either_method": [0], "starts": {"HSE06": 1, "r²SCAN": 2}, "largest_force_ev_per_angstrom": 0.011, "relaxed_positions_of_atoms_that_moved_over_0.15_angstrom": {"O48": [0.6, 8.4, 7.32], "Ti84": [4.02, 7.07, 5.17]}}, {"charge": "−1", "unpaired_electrons": 1, "carriers": "bound", "lowest_of_the_charges_tried_at_fermi_levels": "above 3.61 eV and below 4.02 eV", "correction_included_in_hse06_ev": 0.03, "atoms_with_most_spin": [{"atom": "Ti89", "spin": 0.75, "bonds": "O at 2.02, O at 2.04, O at 2.04, O at 2.05, O at 2.09, O at 2.09, O at 2.19 Å"}], "other_minima": [{"uncorrected_energy_over_this_in_hse06_ev": 0.06, "unpaired_electrons": 1}, {"uncorrected_energy_over_this_in_hse06_ev": 0.22, "unpaired_electrons": 1}], "unpaired_electrons_tried_in_either_method": [1], "starts": {"HSE06": 6, "r²SCAN": 7}, "largest_force_ev_per_angstrom": 0.033, "relaxed_positions_of_atoms_that_moved_over_0.15_angstrom": {"O48": [0.61, 8.39, 7.31]}}, {"charge": "−2", "unpaired_electrons": 0, "carriers": "bound", "lowest_of_the_charges_tried_at_fermi_levels": "above 4.02 eV", "correction_included_in_hse06_ev": 0.13, "trapped_pairs": [{"what": "a pair of electrons", "mainly_on": [{"atom": "Ti97", "share": 0.27, "bonds": "O at 1.95, O at 1.97, O at 2.00, O at 2.01, O at 2.02, O at 2.03 Å"}, {"atom": "Ti89", "share": 0.26, "bonds": "O at 1.94, O at 1.99, O at 2.03, O at 2.06, O at 2.07, O at 2.11, O at 2.17 Å"}, {"atom": "Ti105", "share": 0.14, "bonds": "O at 1.85, O at 1.88, O at 1.91, O at 1.94, O at 2.09 Å"}]}], "unpaired_electrons_tried_in_either_method": [0], "starts": {"HSE06": 1, "r²SCAN": 12}, "largest_force_ev_per_angstrom": 0.043, "relaxed_positions_of_atoms_that_moved_over_0.15_angstrom": {"O9": [9.71, 10.13, 5.72], "O10": [10.01, 0.77, 4.19], "O27": [0.28, 3.78, 5.63], "O48": [0.62, 8.43, 7.38], "Ti78": [0.65, 7.28, 4.73], "Ti84": [4.01, 7.07, 5.17], "Ti89": [9.37, 2.18, 3.02], "Ti97": [0.98, 3.66, 3.74], "Ti105": [10.46, 1.96, 5.61]}}]}